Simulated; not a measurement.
{"formula": "ZnWO4", "space_group": "P2/c", "property": "sound speeds, the Debye temperature, and rough estimates of the thermal conductivity", "method": {"name": "Christoffel's equation for sound, starting from the crystal as relaxed in AM05", "program": "VASP 6.6.1", "run_in": "AM05", "by_quantity": ["Debye temperature, longitudinal speed of sound, transverse speed of sound: AM05, from the elastic constants"], "in_general": "The elastic constants, from strained cells in the ground state's own method, give the speeds and the Debye temperature. Cahill's model gives the conductivity of a glass, and Slack's formula a rough one for the crystal, with no scattering calculated and the anharmonicity guessed from Poisson's ratio. In our test on 51 measured crystals, with r²SCAN's elastic constants, Slack's was typically off by a factor of 2.6, either way. The ground state's own program gives the stresses. Our own scripts fit the elastic constants to them, and apply the published formulas."}, "structure": {"cell": {"a": 4.679, "b": 5.738, "c": 4.911, "beta": 90.81}, "sites": [["Zn", "2e", 0, 0.1788, 0.25], ["W", "2f", 0.5, 0.6804, 0.25], ["O", "4g", 0.2427, 0.1258, 0.5967], ["O", "4g", 0.2842, 0.3941, 0.0647]], "relaxed_in": "AM05", "starting_structure": "a measured one from the Crystallography Open Database"}, "values": {"longitudinal_sound_speed_of_a_polycrystal_in_km/s": 5.19, "shear_sound_speed_of_a_polycrystal_in_km/s": 2.51, "Debye_mean_of_the_sound_speeds_in_km/s": 2.78, "highest_sound_speed_in_any_direction_in_km/s": 6.05, "lowest_sound_speed_in_any_direction_in_km/s": 1.65, "acoustic_impedance_of_a_polycrystal_in_MRayl": 41.0, "Debye_temperature_from_the_elastic_constants_in_K": 373, "least_lattice_thermal_conductivity_at_300_K_by_Cahill's_model_in_W/(m_K)": 1.01, "lattice_thermal_conductivity_at_300_K_by_Slack's_formula_in_W/(m_K)": 2.6}, "notes_on_the_results": {"notes": ["Sound, from the elastic constants by VASP's AM05: in a polycrystal 5.19 km/s lengthwise and 2.51 in shear, from a bulk modulus of 146 GPa, a shear modulus of 49.6 GPa and a density of 7.89 g/cm³. Its acoustic impedance is 41.0 MRayl.", "The three waves' speeds in km/s are 5.34, 2.86 and 1.65 along a; 4.94, 2.82 and 1.65 along b; 5.99, 2.89 and 2.82 along c. Over all directions they range from 1.65 to 6.05.", "Debye temperature: 373 K, from a mean speed of 2.78 km/s, which is over the single crystal's directions and weights the slowest waves most.", "Cahill's model gives 1.01 W/(m K) at 300 K for the conductivity that its lattice would have as a glass, which is roughly the least that it could have.", "Slack's formula gives 2.6 W/(m K) at 300 K, for 12 atoms in the primitive cell and a Grüneisen parameter of 2.11, which is only guessed from Poisson's ratio, 0.35. No scattering of phonons was calculated."]}, "run_times": {"this_calculation": ["The learned potential PET-OMat, finite-difference Hessian to precondition DFT's relaxation, 9 runs (12 atoms): 11 to 19 s each on 4 vCPUs (AMD EPYC), summing to 1.9 min.", "VASP, AM05 relaxation in a fixed cell for the elastic constants, 9 runs (12 atoms, 150 k-points): from 2.1 min (3 steps) to 8.9 min (5 steps) on 16 vCPUs, summing to 48 min.", "Together these used 13 vCPU-hours."]}}